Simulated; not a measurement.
{"formula": "Zr6Ru5Ir", "space_group": "Immm", "property": "relaxed structure and formation energy", "method": {"name": "r²SCAN", "program": "dft", "known_error": "On alloys and other crystals with few anions or none in our tests, it missed measured formation enthalpies by 0.05 eV per atom and volumes by 1.5% on average. Its competing phases and elements may have used any of our builds. Put on one zero, their energies agreed within 0.13 meV per atom in nine of ten, but about one magnetic run in fifty ended in another state."}, "notes": ["A learned potential took the relaxation's first steps, and DFT finished it. No distortion of lower symmetry was looked for, except any that an order of spins or orbitals brings, so the crystal may be unstable against one.", "The values with spin–orbit coupling rest on a further run, with no atom moved. All the others leave it out.", "The hull is built from a list of measured and predicted phases of these elements, in the same method. Most of those were relaxed by a learned potential and then loosely by DFT, which in a few left the potential's cell as it was.", "In our tests the cohesive energies of 22 transition metals missed by 0.4 eV per atom on average, and a compound carries its elements' errors in proportion.", "The states at the Fermi level are averaged over about 0.1 eV.", "A label such as Zr1 counts that element's sites, in the structure's order.", "The formation energy is relative to ω-Zr (lower in r²SCAN than its usual form), hcp Ru and fcc Ir.", "Our list of phases has no other structure of this formula, so none was compared."], "values": {"formation_energy_eV_per_atom": -0.745, "energy_above_hull_meV_per_atom": 17, "cohesive_energy_eV_per_atom": 6.81, "band_gap_eV": 0.0, "states_at_fermi_level_per_eV_per_atom": 0.4, "unenhanced_sommerfeld_coefficient_mJ_per_K2_per_mol_of_atoms": 0.95, "density_g_per_cm3": 9.91, "volume_Å3_per_atom": 17.38, "magnetic_order": "none", "formation_energy_with_spin_orbit_eV_per_atom": -0.745, "band_gap_with_spin_orbit_eV": 0.0, "states_at_fermi_level_with_spin_orbit_per_eV_per_atom": 0.4, "dimensions_of_bonding": 3, "is_polar": false, "nearest_neighbours_Å": {"Zr–Ru": 2.82, "Zr–Ir": 2.84}, "neighbours": {"Zr1": "6 Ru (4 at 2.82 and 2 at 2.83 Å), 2 Ir at 2.84 Å and 6 Zr (1 at 3.24, 4 at 3.27 and 1 at 3.30 Å)", "Zr2": "7 Ru (4 at 2.82 and 3 at 2.83 Å), 1 Ir at 2.84 Å and 6 Zr at 3.24 to 3.29 Å", "Ru1": "8 Zr (4 at 2.82 and 4 at 2.83 Å), 4 Ru at 3.26 Å and 2 Ir at 3.27 Å", "Ru2": "8 Zr at 2.82 Å and 6 Ru (4 at 3.26 and 2 at 3.27 Å)", "Ru3": "8 Zr (2 at 2.82 and 6 at 2.83 Å), 2 Ir at 3.26 Å and 4 Ru (2 at 3.26 and 2 at 3.27 Å)", "Ir": "8 Zr at 2.84 Å and 6 Ru (4 at 3.26 and 2 at 3.27 Å)"}, "lowest_mixture_of_other_formulas": [{"formula": "ZrRu", "space_group": "Pm-3m", "share_of_atoms": 0.833, "formation_energy_eV_per_atom": -0.72, "structure_is_from": "the Materials Project"}, {"formula": "ZrIr", "space_group": "Cmcm", "share_of_atoms": 0.167, "formation_energy_eV_per_atom": -0.972, "structure_is_from": "the Materials Project"}], "energy_above_that_mixture_meV_per_atom": 17}, "structure": {"cell": {"a": 4.61, "b": 6.545, "c": 13.828}, "sites": [["Zr", "4g", 0, 0.2478, 0], ["Zr", "8l", 0, 0.2511, 0.3325], ["Ru", "2b", 0, 0.5, 0.5], ["Ru", "4i", 0, 0, 0.1667], ["Ru", "4j", 0.5, 0, 0.3337], ["Ir", "2c", 0.5, 0.5, 0]], "relaxed_in": "r²SCAN", "before_relaxation": {"source": "a calculated one from the Alexandria database", "space_group": "Immm", "cell": {"a": 4.645, "b": 6.576, "c": 13.881}, "sites": [["Zr", "4g", 0, 0.248, 0], ["Zr", "8l", 0, 0.2511, 0.3328], ["Ru", "2b", 0, 0.5, 0.5], ["Ru", "4i", 0, 0, 0.1667], ["Ru", "4j", 0.5, 0, 0.3335], ["Ir", "2c", 0.5, 0.5, 0]]}}, "notes_on_the_results": {"notes": ["The relaxed crystal is itself among the listed phases, one from Alexandria.", "No lower state came from starting with parallel or opposed spins. The first, coarse run had moments, which died in the relaxation."]}, "run_times": {"relaxation_and_ground_state": ["The learned potential PET-MAD, first guess at the structure, which DFT may not use (12 atoms): 14 s on 4 vCPUs (Intel Xeon).", "r²SCAN single point, 8 runs (12 atoms): from 11 s (160 k-points, light settings) to 45 s (160 k-points, spin-polarised, light settings) on 4 vCPUs (AMD EPYC), summing to 3.3 min.", "r²SCAN single point, 4 runs: from 11 s (12 atoms, 480 k-points) to 28 s (24 atoms, 96 k-points, spin-polarised, light settings) on 16 vCPUs (AMD EPYC), summing to 86 s.", "r²SCAN relaxation, 3 runs (12 atoms): from 16 s (480 k-points, 4 steps) to 24 s (200 k-points, spin-polarised, 5 steps) on 16 vCPUs (AMD EPYC), summing to 63 s.", "r²SCAN single point with band energies (12 atoms, 192 k-points, bands at 175 k-points): 17 s on 16 vCPUs (AMD EPYC).", "r²SCAN single point with density of states (12 atoms, 135 k-points, 1,080-point k-mesh for the density of states): 15 s on 16 vCPUs (AMD EPYC).", "r²SCAN+SOC single point with density of states (12 atoms, 135 k-points, 1,080-point k-mesh for the density of states): 47 s on 16 vCPUs (AMD EPYC).", "Together these used 75 vCPU-minutes."]}}